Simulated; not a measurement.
{"formula": "AcCuOS", "space_group": "P4/nmm", "property": "refractive index and optical absorption", "method": {"name": "r²SCAN by independent particles, moved to HSE06's gap, without excitons, local fields, phonons or spin–orbit coupling", "program": "dft", "known_error": "In our tests on 54 crystals with direct gaps over 1.2 eV, it missed the refractive index measured below the gap by 3% on average, while Abbe numbers were about a quarter too high, and absorption near the edge was often only half the measured."}, "notes": ["The onsets share the error of HSE06's gap. In our tests on 80 compounds of Cu or Ag, HSE06 missed the measured gap by 0.35 eV on average, and was usually too narrow.", "The remaining notes are on the crystal's structure and ground state.", "r²SCAN puts Cu's and Ag's filled d levels too high, so such a compound's gap is typically 0.6 to 1.1 eV too narrow, and can close."], "structure": {"origin_choice": 2, "cell": {"a": 4.085, "c": 8.706}, "sites": [["Cu", "2a", 0.75, 0.25, 0], ["Ac", "2c", 0.25, 0.25, 0.3462], ["O", "2b", 0.75, 0.25, 0.5], ["S", "2c", 0.25, 0.25, 0.8508]], "relaxed_in": "r²SCAN", "starting_structure": "a calculated one from the Alexandria database"}, "values": {"refractive_index_at_long_wavelengths": 2.41, "electronic_permittivity": 5.82, "refractive_index_at_589_nm": 2.53, "refractive_index_at_589_nm_by_polarisation": {"across c": 2.59, "along c": 2.42}, "birefringence_at_long_wavelengths": 0.117, "birefringence_at_589_nm": 0.163, "abbe_number": 14, "onset_of_direct_absorption_at_1_per_μm_eV": 2.96, "onset_above_band_gap_eV": 0.15, "onset_of_direct_absorption_at_10_per_μm_eV": 3.63, "direct_absorption_at_589_nm_per_μm": 0, "efficiency_of_an_ideal_solar_cell_0.5_μm_thick_by_direct_absorption_percent": 4.8}, "ground_state": {"method": "r²SCAN", "program": "dft", "energy_above_hull_meV_per_atom": 0, "magnetic_order": "none"}, "notes_on_the_results": {"notes": ["Every transition is moved up by 0.86 eV, which makes the least direct gap 2.82 eV, as in HSE06. That is also its band gap.", "The transition across r²SCAN's least direct gap, at Γ, is forbidden or nearly so: its Kane energy 2|p|²/m is under 0.01 eV. The first transition at that point whose mean Kane energy is 1 eV or more lies 0.11 eV higher.", "Some polarisation reaches 1 per μm at 2.94 eV, and at 3.17 eV all of them do, a spread of 0.23 eV. By axis, it is first reached at 2.94 eV across c and 3.17 eV along c.", "Up to 10 eV, the mean ε₂, smoothed by 0.1 eV, has peaks of 5.4 at 4.8 eV and 8.5 at 7.8 eV.", "Sunlight (AM1.5G) offers 3.0 mA/cm² above the band gap of 2.82 eV, of which a film 500 nm thick on a mirror, with no reflection at its front, absorbs 2.1. With only the radiative loss of a perfect absorber with that gap, a film's efficiency would be 4.8%."]}, "run_times": {"this_property": ["HSE06 single point (8 atoms, 64 k-points): 28 s on 16 vCPUs (Intel Xeon).", "r²SCAN single point with independent-particle optics, 2 runs (8 atoms, 128 k-points): 18 s (1 k-point for the optics, 38 empty bands) and 2.2 min (54 empty bands, k·p interpolation between the k-points) on 4 vCPUs (Intel Xeon).", "Together these used 17 vCPU-minutes."]}}